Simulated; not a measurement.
{"formula": "La2CeYN4", "space_group": "P2/m", "property": "plasma frequency and Fermi velocity", "method": {"name": "r²SCAN", "program": "The DFT code and BoltzTraP2 26.3.1", "known_error": "In our tests on 28 metals, its plasma frequencies missed the measured ones by 13% in the median and were mostly too high, most of all in the magnets Fe and FeSn, at 1.7 and 2.6 times the measured."}, "notes": ["BoltzTraP2 interpolated the bands from 410 irreducible k-points. The sums over the Fermi surface are at 300 K, without spin–orbit coupling. The plasma frequency is Drude's, unscreened. All electrons are taken to have one mean free path λ, which isn't calculated. Correlations that make electrons heavier are left out.", "Where Ce's 4f states lie at the Fermi level, their correlation can make the real velocity and plasma frequency far lower.", "The remaining notes are on the crystal's structure and ground state.", "r²SCAN leaves the 4f electron of trivalent Ce at the Fermi level, which can make an insulator a metal. A partly filled 4f shell has several states in r²SCAN, and a calculation can end in one that is up to 0.1 eV per atom above the lowest."], "caution": "The crystal's structure or ground state is in some doubt; see the notes after the results.", "structure": {"cell": {"a": 6.228, "b": 3.615, "c": 6.31, "beta": 109.13}, "sites": [["La", "1a", 0, 0, 0], ["La", "1e", 0.5, 0.5, 0], ["Ce", "1f", 0, 0.5, 0.5], ["Y", "1g", 0.5, 0, 0.5], ["N", "2m", 0.2419, 0, 0.7276], ["N", "2n", 0.2537, 0.5, 0.2701]], "relaxed_in": "r²SCAN", "starting_structure": "a calculated one from the Alexandria database"}, "values": {"plasma_frequency_eV": 3.0, "rms_fermi_velocity_1e5_m_per_s": 3.79, "resistivity_times_mean_free_path_1e-16_ohm_m2": 22.1, "lowest_plasma_frequency_eV": 2.62, "highest_plasma_frequency_eV": 3.21, "resistivity_times_mean_free_path_along_best_axis_1e-16_ohm_m2": 20.2, "resistivity_times_mean_free_path_along_worst_axis_1e-16_ohm_m2": 25.5}, "ground_state": {"method": "r²SCAN", "program": "dft", "energy_above_hull_meV_per_atom": 24, "magnetic_order": "none", "kind_of_order_is_decided_in_this_method": false}, "notes_on_the_results": {"notes": ["The plasma frequency is 3.21 eV at 3° from a, 3.13 along b and 2.62 at 3° from the normal to the ab plane, with a root mean square of 3.00. On their own k-mesh, these sums have 0.40 states per eV and atom at the Fermi level.", "The resistivity times λ is 20.2 × 10⁻¹⁶ Ω m² at 9° from the normal to the bc plane, 21.2 along b and 25.5 at 9° from c, with a harmonic mean of 22.1.", "The remaining notes are on the crystal's structure and ground state.", "The magnetic order is undecided, since the lowest states are too close to rank with confidence."]}, "run_times": {"this_property": ["r²SCAN single point with band energies, 3 runs (8 atoms, 336 k-points): from 9 s (bands at 168 k-points) to 10 s (bands at 320 k-points) on 16 vCPUs (Intel Xeon), summing to 29 s.", "BoltzTraP2, band interpolation and Boltzmann transport, 2 runs (8 atoms, 4 bands): 3 s (168 irreducible k-points) and 4 s (410 irreducible k-points) on 4 vCPUs (AMD EPYC).", "Together these used 8.2 vCPU-minutes."]}}